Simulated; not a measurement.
{"formula": "BaYb2CuO5", "space_group": "Pnma", "property": "relaxed structure and ground state", "method": {"name": "PBE0", "program": "dft", "in_general": "The crystal is relaxed with density functional theory in a plane-wave PAW code, using PBE0, a hybrid functional with a quarter of exact exchange, with spin. DFT starts from a learned potential's guess (PET-MAD or PET-OMat) where that lies near the starting structure, and from the starting structure too where the guess goes far. A few collinear magnetic orders are tried wherever a moment survives, and the relaxation keeps the starting symmetry unless such an order lowers it. All this is at 0 K, for perfectly ordered crystals, without zero-point energy, spin–orbit coupling, a Hubbard U or long-range dispersion forces. Here r²SCAN relaxes each crystal first and searches its magnetic orders. PBE0 then relaxes it again on a coarser k-mesh, and its energy is corrected to the usual mesh by the change that r²SCAN shows between the two. In HSE06, where we tested it, that leaves an error of about 2 meV per atom in an insulator, and up to 20 in a metal. Where both functionals give a crystal no moments and a gap of over 0.15 eV, and r²SCAN shows that the coarser mesh displaces its structure, that is corrected in the same way."}, "notes": ["Yb's 4f electrons are in the valence. Functionals often place such levels poorly, and we haven't tested PBE0 on them."], "caution": "Some of these results are doubtful; see the notes after them.", "values": {"volume_Å3_per_atom": 13.27, "density_g_per_cm3": 8.72, "formation_energy_eV_per_atom": -2.675, "band_gap_eV": 3.88, "magnetic_order": "ferrimagnetic", "net_spin_moment_μB_per_formula_unit": 0.0, "largest_atomic_spin_moment_μB": 0.99}, "structure": {"cell": {"a": 12.038, "b": 5.602, "c": 7.085}, "sites": [["Ba", "4c", 0.0961, 0.25, 0.0693], ["Yb", "4c", 0.2126, 0.25, 0.6155], ["Yb", "4c", 0.4265, 0.25, 0.8962], ["Cu", "4c", 0.34, 0.25, 0.2843], ["O", "4c", 0.3999, 0.25, 0.5836], ["O", "8d", 0.0685, 0.5053, 0.6612], ["O", "8d", 0.2282, 0.0031, 0.3573]], "relaxed_in": "PBE0", "starting_structure": "a measured one from the Crystallography Open Database", "before_relaxation": {"space_group": "Pnma", "cell": {"a": 12.065, "b": 5.615, "c": 7.057}, "sites": [["Ba", "4c", 0.0952, 0.25, 0.0708], ["Yb", "4c", 0.2116, 0.25, 0.6176], ["Yb", "4c", 0.4262, 0.25, 0.8972], ["Cu", "4c", 0.3406, 0.25, 0.2874], ["O", "4c", 0.3989, 0.25, 0.5847], ["O", "8d", 0.0671, 0.5065, 0.6649], ["O", "8d", 0.2279, 0.0025, 0.3594]]}}, "measured": ["Measured at an unlisted temperature: a = 12.065 Å, b = 5.615 Å and c = 7.057 Å (Salinas-Sanchez et al., Journal of Solid State Chemistry, 1992; COD 1006056). The relaxed volume is 0.1% smaller. In the measured cell, the relaxed fractional coordinates put every atom within 0.04 Å of its measured place."], "notes_on_the_results": {"notes": ["Relaxed BaYb₂CuO₅: space group Pnma, 36 atoms in the primitive cell, 13.27 Å³ per atom, 8.72 g/cm³", "Neighbours: Ba has 11 O at 2.60 to 3.24 Å and 2 Cu at 3.25 and 3.31 Å. Yb1 has 7 O (3 at 2.27, 2 at 2.30 and 2 at 2.34 Å). Yb2 has 7 O at 2.24 to 2.36 Å and 1 Cu at 2.94 Å. Cu has 5 O (2 at 1.96, 2 at 2.00 and 1 at 2.24 Å) and 2 Yb at 2.80 and 2.94 Å [CuO₅ square pyramid]. O1 has 2 Yb at 2.24 and 2.27 Å, 1 Cu at 2.24 Å and 3 Ba (1 at 2.60 and 2 at 2.80 Å). O2 and O3 have 1 Cu at 1.96 to 2.00 Å, 3 Yb at 2.26 to 2.36 Å and 2 Ba at 2.93 to 3.24 Å. The shortest Yb–Yb distance is 3.25 Å, Ba–Yb 3.51 Å and Ba–Ba 3.76 Å.", "Formation energy: −2.675 eV per atom, from bcc Ba (space group Im-3m), fcc Yb (space group Fm-3m), fcc Cu (space group Fm-3m) and O₂ molecules.", "Magnetism: undecided, since the lowest states are too close to rank with confidence. One has a net moment of 1.0 μB per formula unit, and the results here are for another, which is ferrimagnetic, with no net moment. That doubt is from r²SCAN's search. Yb spins are opposed in half of the Yb1–Yb2 pairs at 3.25 Å and in half at 3.45 Å. The moments within atomic spheres, whose radii are about 0.4 of each atom's shortest bond and so grow with it, are Yb1 ±0.98, Yb2 −0.97, Cu 0.71, O2 0.07, O3 0.07 μB. This order is the lowest that a search in r²SCAN found from 52 collinear starts. PBE0 didn't give both parallel and opposed spins in states that can be compared, so no energy between orders is given. Another order with opposed spins, which has a net moment, lies within 1 meV per Yb or Cu atom of this one, which is too little to rank them.", "PBE0 began from r²SCAN's result, and ran on a coarser k-mesh. r²SCAN makes this crystal a metal, unlike PBE0, so it can't correct the energy for that mesh, which may leave it off by a few meV per atom.", "r²SCAN had relaxed the crystal to 13.24 Å³ per atom.", "Band gap (PBE0): 3.88 eV on the run's own k-mesh. The search for edges between its points didn't find this state of the orbitals again, so the gap may be smaller."], "on_the_method": {"caveats": ["The search for edges between its points didn't find this state of the orbitals again, so the gap may be smaller."]}}, "run_times": {"this_calculation": ["The learned potential PET-MAD, first guess at the structure, which DFT may not use (36 atoms): 11 s on 4 vCPUs (Intel Xeon).", "r²SCAN single point, 54 runs (spin-polarised): from 60 s (36 atoms, 24 k-points, light settings) to 38 min (36 atoms, 80 k-points) on 16 vCPUs, summing to 7.2 h.", "r²SCAN single point, 2 runs (36 atoms): 88 s (24 k-points, light settings) and 3.8 min (16 k-points, spin-polarised) on 4 vCPUs.", "r²SCAN single point, 8 runs (spin-polarised): from 8.6 min to 19 min (both of those: 72 atoms, 12 k-points, light settings) on 32 vCPUs, summing to 1.7 h.", "r²SCAN relaxation, with its SCF unconverged (36 atoms, 105 k-points, spin-polarised): 5.6 min on 16 vCPUs (AMD EPYC).", "r²SCAN relaxation (36 atoms, 105 k-points, spin-polarised, 9 steps): 52 min on 32 vCPUs (Intel Xeon).", "r²SCAN single point, with its SCF unconverged, 8 runs (spin-polarised): from 4.3 min (72 atoms, 12 k-points, light settings) to 20 min (36 atoms, 80 k-points) on 16 vCPUs, summing to 75 min.", "PBE0 single point, with its SCF unconverged (36 atoms, 16 k-points, spin-polarised): 5.0 min on 32 vCPUs (Intel Xeon).", "PBE0 single point, 4 runs (36 atoms, 16 k-points, spin-polarised): 21 min to 1.9 h each on 32 vCPUs, summing to 3.5 h.", "PBE0 single point, 2 runs (36 atoms, 18 k-points, spin-polarised): 54 to 64 min each on 16 vCPUs.", "PBEsol+U single point, 5 runs (36 atoms, 8 k-points, spin-polarised): 2.9 to 4.2 min each on 4 vCPUs (Intel Xeon), summing to 19 min.", "PBEsol+U single point (36 atoms, 8 k-points, spin-polarised): 6.6 min on 16 vCPUs (Intel Xeon).", "PBEsol+U search for the lowest filling of the orbitals, 3 runs (36 atoms, 8 k-points, spin-polarised, light settings): 2.2 to 6.5 min each on 4 vCPUs (Intel Xeon), summing to 11 min.", "PBE0 relaxation, 2 runs (36 atoms, 16 k-points, spin-polarised): 85 min (8 steps) and 2.1 h (7 steps) on 32 vCPUs.", "PBE0 relaxation, with its SCF unconverged, 3 runs (36 atoms, 16 k-points, spin-polarised): 3.9 to 6.0 min each on 32 vCPUs (Intel Xeon), summing to 16 min.", "r²SCAN single point with band energies, with its SCF unconverged, 2 runs (36 atoms, 180 k-points, bands at 109 k-points, spin-polarised): 33 to 36 min each on 16 vCPUs (Intel Xeon).", "r²SCAN single point with band energies, 4 runs (36 atoms, 180 k-points, spin-polarised): from 10 min (bands at 7 k-points) to 21 min (bands at 109 k-points) on 32 vCPUs (AMD EPYC), summing to 58 min.", "PBE0 single point with band energies, with its SCF unconverged, 2 runs (36 atoms, 18 k-points, bands at 2 k-points, spin-polarised): 2.0 to 7.3 min each on 32 vCPUs.", "PBE0 single point with band energies (36 atoms, 18 k-points, bands at 2 k-points, spin-polarised): 46 min on 32 vCPUs (Intel Xeon).", "Together these used 569 vCPU-hours."]}}